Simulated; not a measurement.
{"formula": "YRh6Zn5", "space_group": "Immm", "property": "optical response and colour of a metal", "method": {"name": "r²SCAN", "program": "dft", "known_error": "In our tests on 21 metals, its reflectance near 633 nm missed the measured one by 4 percentage points in the median, but by 19 to 28 in copper, TiN and AuAl₂, and in an earlier test by 38 in VN."}, "notes": ["The spectrum is that of independent particles, without local fields or spin–orbit coupling. The free electrons' damping isn't calculated, but taken as 0.1 eV. The transitions between bands are smeared by 0.1 eV, and their lifetimes, which would smooth peaks and dips, are left out.", "A reflectance is a flat surface's at normal incidence, and the colour is that of its mirror reflection in daylight. They and ε are means over polarisations. The film is free-standing and has that mean ε, and the sunlight is AM1.5G. The sphere is far smaller than the wavelength, and a value for a range is a mean over photon energy.", "The lowest plasmon is taken as the first energy at which ε₁ rises through zero with an ε₂ under 2, or under 5 if that zero is sharp. The strongest peak of energy loss can lie far higher. Over 8 eV ε₁ often grazes zero, so the plasmon can be many eV wide, and another zero could have counted. Its energy hasn't been tested against measurement."], "values": {"unscreened_plasma_energy_of_free_electrons_eV": 4.7, "least_unscreened_plasma_energy_over_polarisations_eV": 4.25, "polarisation_of_plasmon_and_onset": "along a", "lowest_plasmon_eV": 12.87, "interband_onset_eV": null, "reflectance_percent": {"450 nm": 48, "550 nm": 51, "633 nm": 52, "650 nm": 52}, "permittivity_at_633_nm": {"ε1": -0.76, "ε2": 17}, "interband_ε2": {"0.5 eV": 77, "0.75 eV": 30, "1 eV": 21, "1.25 eV": 20, "1.5 eV": 18, "2 eV": 17, "3 eV": 12, "5 eV": 8.2}, "plasmonic_quality_−ε1/ε2_at_633_nm": 0.04, "colour_CIELAB": {"L*": 77, "a*": 1, "b*": 2, "C*": 3}, "sunlight_absorbed_by_an_opaque_piece_percent": 41, "daylight_through_a_10_nm_film_percent": 28, "width_of_hyperbolic_range_eV": 0.0, "absorption_of_a_small_sphere_in_water_um2_per_um3": {"400 to 700 nm": 18, "700 to 1350 nm": 6.8}, "mean_interband_ε2_from_800_to_2500_nm": 28}, "structure": {"cell": {"a": 4.318, "b": 6.164, "c": 12.899}, "sites": [["Y", "2a", 0, 0, 0], ["Rh", "4h", 0, 0.2256, 0.5], ["Rh", "8l", 0, 0.2634, 0.1733], ["Zn", "2d", 0.5, 0, 0.5], ["Zn", "4i", 0, 0, 0.3291], ["Zn", "4j", 0.5, 0, 0.1618]], "relaxed_in": "r²SCAN", "starting_structure": "a calculated one from the Alexandria database"}, "ground_state": {"method": "r²SCAN", "program": "dft", "energy_above_hull_meV_per_atom": 22, "magnetic_order": "none"}, "notes_on_the_results": {"notes": ["The free electrons' plasma energy is 4.70 eV (4.9 along a, 4.9 along b and 4.2 along c). The plasmon is given for light polarised along a, where the crystal conducts best. That polarisation's ε₁ first rises through zero at 2.30 eV, but with an ε₂ of 14 that is too damped to count as a plasmon. The lowest zero that is sharp, or has little loss, is the plasmon at 12.87 eV.", "For light polarised along a, the ε₂ of the transitions between bands is already over 1 at 0.3 eV, the lowest energy that is looked at, so no onset is given. A clear window, in which it stays under 1 just above the plasmon, is looked for only where the plasmon lies under 5 eV.", "At 633 nm, by axis, ε is −1.2 + 17i along a, 0.61 + 15i along b and −1.7 + 20i along c. Depending on the polarisation, it reflects 52% along a, 48% along b and 55% along c, a contrast of 7 points.", "The absorption of a small sphere of it in water has no strong, clear peak between 0.5 and 5 eV, but rises to 57 μm² per μm³ by 5 eV. The sphere's plasmon needs ε₁ near −3.5 and a small ε₂.", "From 3.54 eV to 5.04 eV, ε₁ is negative for one polarisation and positive for another, and that is the widest of several such stretches. But to count as hyperbolic it has to be larger in size than ε₂ in both, and no such range is 0.05 eV wide. Within that stretch it comes nearest at 4.23 eV, where ε is −0.52 + 7.8i along a, 0.06 + 8.7i along b and 0.57 + 8.2i along c."]}, "run_times": {"this_property": ["r²SCAN single point with independent-particle optics (12 atoms, 360 k-points, 180-point k-mesh for the optics, 178 bands, k·p interpolation between the k-points): 2.3 min on 4 vCPUs (AMD EPYC)."]}}